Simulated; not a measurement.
{"title": "HF breaking the Si–Si dimer bond of (*Si)₂(*SiH)SiF, on Si(100)-(2×1), with one H on each dimer atom (strained by +2%)", "sort": "cleavage of a dimer bond", "process": "chemical etching, by neutral molecules or atoms in a vacuum, with no ions, light or solvent", "equation": "(*Si)₂(*SiH)SiF + HF(g) → (*Si)₂SiF₂ + *SiH₂", "notation": "A star marks an atom that is bound to the rest of the solid, a dot a dangling bond, and (g) one molecule or atom in the gas.", "surface": "Si(100)-(2×1), with one H on each dimer atom. The slab was stretched by 2% along both directions of its plane, and its held atoms kept their heights. On the reacting Si atom, F took the place of H.", "molecules": ["HF, hydrogen fluoride"], "series": [{"series": "A molecule breaks one of a surface atom's bonds (the etchant: HF; the surface: Si(100)-(2×1), with one H on each dimer atom; the site: 1; the bond: to *SiH (a dimer bond); the atom's end groups: F; the atom's bonds to the solid: 3; the strain, in %: 2)", "what_changes": "the proton's relay", "here": "none"}, {"series": "A molecule breaks one of a surface atom's bonds (the etchant: HF; the proton's relay: none; the surface: Si(100)-(2×1), with one H on each dimer atom; the site: 1; the atom's end groups: F; the atom's bonds to the solid: 3; the strain, in %: 2; the kind of bond: one to the solid)", "what_changes": "the bond", "here": "to *SiH (a dimer bond)"}, {"series": "A molecule breaks one of a surface atom's bonds (the etchant: HF; the proton's relay: none; the surface: Si(100)-(2×1), with one H on each dimer atom; the site: 1; the bond: to *SiH (a dimer bond); the atom's end groups: F; the atom's bonds to the solid: 3)", "what_changes": "the strain, in %", "here": "2"}], "method": {"slab": "The slab was cut from the bulk crystal, with 7 atomic layers and an H-capped back. The lowest 2 layers and their H are held. For this record DFT relaxed all but the 32 held atoms of the slab's 80 (Si₅₆H₂₃F), in a periodic cell of 11.09 by 11.09 Å at 90° (1.23 nm²) that is 25 Å high. The cell's sides and the held atoms' places were set beforehand, with our DFT code, another plane-wave PAW code.", "dft": "Plane-wave PAW DFT in VASP 6.6.1, with a cutoff of 500 eV, a 2×2 mesh of k-points shifted from Γ by 0.5 and 0.5 of a step, Gaussian smearing of 0.01 eV and a dipole correction. Each gas is one molecule in a box, at the same cutoff. The PAW datasets are VASP's F_GW_new, H_GW and Si, whose projectors are applied in real space on slabs. Structures were converged on r²SCAN+rVV10's own forces, to 0.03 eV/Å unless a doubt says otherwise, by our optimiser, in which a learned potential only chooses the next point. Each energy is then a single point from a fresh start, with its total moment held at a whole number. Where a closed shell on a slab had orbitals that polarise easily, or a narrow gap, a start with opposed moments was tried too, and a triplet if that won, if the gap was narrow or, in r²SCAN+rVV10, if one atom had filled and empty levels close together. A molecule with a small gap was tried at other total moments. Other methods began from r²SCAN+rVV10's moments, and on a slab kept an open shell's total. The lowest state is given, and that search can miss a lower one. The values in HSE06-D3(BJ), rev-vdW-DF2 and RPBE are such single points on r²SCAN+rVV10's structures, and not those methods' own minima or saddles. RPBE has no dispersion term, so can put a state that dispersion binds, as it does a large adsorbed molecule, far too high. Short launches in RPBE start each run, seed its spins, and print the charges of r²SCAN+rVV10's orbitals, which they then hold still. Their energies and forces, of which VASP can warn, aren't used. HSE06's exact exchange is on VASP's coarser grid (PRECFOCK = Fast), which by an estimate puts about 1% of such cases off by 0.02 to 0.05 eV, or over 10% of a small value.", "search": "Paths were searched with the potential PET-MAD (PET-MAD-S 1.6, learned from r²SCAN without spin), with D3(BJ) added. From 1 choice of reacting atoms it relaxed 100 poses with the bonds half made, tried to climb from 6 of them to saddles, and drove the bonds from 10 other starts, and found 12 paths, repeats included. 2 of the lowest paths were then tried in DFT. The record gives one that runs downhill from the gas if there is one, and otherwise the lowest, preferring those without side reactions. Each saddle has a negative curvature in DFT, and was followed down on both sides. A lower path, or another reaction altogether, may exist. Any barrier between the gas and the path's start wasn't searched for in DFT. Beside those counts, a second search from 23 new starts, with another learned potential, offered DFT one further path. The path that is given came from it. The lowest product was also sought by a second search, from new starts.", "clusters": "A value “on a cluster” is the slab's in HSE06-D3(BJ), plus the named method's less HSE06-D3(BJ)'s on H14F2Si9, which is cut from each structure around the reacting atoms, with H on its 12 cut bonds. A gas is its own cluster. Those runs are PySCF's, all-electron and scalar-relativistic (X2C), with density fitting and no counterpoise correction. The functionals are in x2c-TZVPPall with added diffuse functions, and the VV10 and rVV10 terms are evaluated on densities that were converged without them. Whatever the cluster leaves out, such as most of a molecule's binding by dispersion, stays the hybrid's. As a test of the cut, the change from r²SCAN+rVV10 to HSE06-D3(BJ) in the barrier differs by 0.02 eV between cluster and slab, or 1% of that value. In six steps of deposition, ωB97M-V's values on a cluster lay a mean 0.07 eV (6%) from its values on the whole slab in our DFT code, mostly binding more, and 0.19 eV (25%) for one adsorption.", "zero_point_terms": "They are harmonic, from the vibrations of 10 atoms at and around the reacting bonds, with all the others held. DFT's are from central differences of 0.03 Å, which soften the turning of an X–H, so that a free H₂'s or HF's reads up to about 200i cm⁻¹. "}, "known_errors": ["Where 17 saddles from the same search were set against experiments, mostly for small molecules on silicon and metals, r²SCAN+rVV10's energy from the gas was off by 0.38 eV on average (70% of their mean size), and too low in 16. Against seven measured activation energies of eliminations from silanes, halodisilanes and germanes in the gas, r²SCAN+rVV10 with zero-point terms was off by 0.18 eV on average (8%), and missed our mark on the changes between like reactions (0.28 eV off, or about 100% of their mean size). On those molecules ωB97M-V (7%) and CCSD(T) (5%) met our marks. The highest step of one atom's removal didn't predict the measured activation energies of eight whole etches of Si and SiO₂, and missed our mark. Three of those, all by halogens or their atoms, had a stage for which no path to a stable product was found, and the other five were off by 0.8 eV on average (about 80%). These checks, and any counts of repeated searches, are from calculations in our DFT code, another code. The quickest 26 of 28 steps that were searched afresh in both codes had the same sort of outcome, though in one a search found only a part of the path. Their r²SCAN+rVV10 barriers and other energies differed by a mean 0.018 eV (under 2%), and by at most 0.05 eV but for two reaction energies (0.13 and 0.28 eV), whose searches probably found different products. The other 2 weren't compared.", "In a random 44 steps with a whole barrier, a harder search from another seed moved that by a mean 0.04 eV (3%), and lowered no highest saddle by over 0.05 eV, but in two it found only a barrier 0.3 or 0.5 eV (5 or 48%) higher. Of eight with a partial or stray path, it lowered one by 1.05 eV (75% of those barriers' mean). Of 11 with no barrier, it gave a saddle in one. ", "Energies are electronic ones, extrapolated to no smearing, with no zero-point, thermal or entropy terms and no spin–orbit coupling. They hold for this slab and coverage, and the slab's size wasn't varied for this case."], "doubts": ["This is the flat monohydride, whereas a wafer that was last cleaned in HF is rougher and richer in H."], "reacting_bonds": {"mechanism_searched": "The reacting Si atom gains F, and the Si atom from which it parts gains H.", "site_and_mechanism": "directly", "bonds_to_form": ["Si49–F81", "Si52–H82"], "bonds_to_break": ["F81–H82", "Si49–Si52"]}, "outcome": "One saddle was found on the path.", "values": [{"quantity": "barrier", "definition": "The energy of the saddle less that of the adsorbed complex. The path itself starts 0.07 eV above the latter, and no barrier between those two was calculated.", "eV": {"r²SCAN+rVV10": 1.46, "HSE06-D3(BJ)": 1.54, "rev-vdW-DF2": 1.39, "RPBE": 1.48, "ωB97M-V on a cluster": 1.56}, "agreement": "The slab's 3 methods with dispersion span 0.15 eV, or 10% of r²SCAN+rVV10's value.", "zero_point_term_to_add_eV": {"r²SCAN+rVV10": -0.1}}, {"quantity": "saddle's energy from the gas", "definition": "The energy of the saddle less that of the reactants apart. It's negative where the saddle lies below the gas's level.", "eV": {"r²SCAN+rVV10": 1.06, "HSE06-D3(BJ)": 1.2, "rev-vdW-DF2": 1.03, "RPBE": 1.38, "ωB97M-V on a cluster": 1.22}, "agreement": "The slab's 3 methods with dispersion agree on the sign, and span 0.17 eV, or 16% of r²SCAN+rVV10's value. RPBE, without dispersion, has the same sign as r²SCAN+rVV10.", "zero_point_term_to_add_eV": {"r²SCAN+rVV10": -0.03}}, {"quantity": "reverse barrier", "definition": "The energy of the saddle less that of the path's end.", "eV": {"r²SCAN+rVV10": 2.71, "HSE06-D3(BJ)": 2.64, "rev-vdW-DF2": 2.51, "RPBE": 2.46, "ωB97M-V on a cluster": 2.88}, "agreement": "The slab's 3 methods with dispersion span 0.20 eV, or 7% of r²SCAN+rVV10's value.", "zero_point_term_to_add_eV": {"r²SCAN+rVV10": -0.06}}, {"quantity": "adsorption energy", "definition": "The energy of the adsorbed complex less that of the reactants apart. It's negative where the gas binds, before it reacts. Only places near the reacting sites were searched.", "eV": {"r²SCAN+rVV10": -0.4, "HSE06-D3(BJ)": -0.34, "rev-vdW-DF2": -0.37, "RPBE": -0.1, "ωB97M-V on a cluster": -0.34}, "agreement": "The slab's 3 methods with dispersion agree on the sign, and span 0.06 eV, or 15% of r²SCAN+rVV10's value. RPBE, without dispersion, has the same sign as r²SCAN+rVV10.", "zero_point_term_to_add_eV": {"r²SCAN+rVV10": 0.07}}, {"quantity": "reaction energy", "definition": "The energy of the path's end less that of the reactants apart. It's negative where the step releases energy. The product is the minimum in which this path ends, and may not be the lowest.", "eV": {"r²SCAN+rVV10": -1.65, "HSE06-D3(BJ)": -1.44, "rev-vdW-DF2": -1.48, "RPBE": -1.08, "ωB97M-V on a cluster": -1.66}, "agreement": "The slab's 3 methods with dispersion agree on the sign, and span 0.21 eV, or 13% of r²SCAN+rVV10's value. RPBE, without dispersion, has the same sign as r²SCAN+rVV10.", "zero_point_term_to_add_eV": {"r²SCAN+rVV10": 0.03}}], "rate_constants": {"about": "log₁₀ of rates in s⁻¹ over one saddle at one site, by harmonic transition-state theory. Each takes its method's energies, and r²SCAN+rVV10's quantum vibrations of the atoms that the zero-point terms cover, with those under 50 cm⁻¹ raised to that. The spread is that of the methods with dispersion. It isn't the whole error, since tunnelling, other paths, anharmonic motion and the other atoms' entropy are left out. None is given where a barrier is too low for the theory, or from a molecule that the method binds by under 3kT. They haven't been checked against measurements, and aren't rates of growth or etching.", "tables": [{"of": "From the gas over the saddle. It's for a free site and an ideal gas at 1 Torr, and holds while adsorbed molecules mostly desorb again. None is given where they would mostly fill the site.", "rates": [{"celsius": 25, "log10_per_second": {"r²SCAN+rVV10": -14.1, "HSE06-D3(BJ)": -16.5, "rev-vdW-DF2": -13.6, "RPBE": -19.5, "ωB97M-V on a cluster": -16.8}, "spread_in_decades": 3.2}, {"celsius": 250, "log10_per_second": {"r²SCAN+rVV10": -6.7, "HSE06-D3(BJ)": -8.0, "rev-vdW-DF2": -6.4, "RPBE": -9.8, "ωB97M-V on a cluster": -8.2}, "spread_in_decades": 1.8}, {"celsius": 600, "log10_per_second": {"r²SCAN+rVV10": -2.6, "HSE06-D3(BJ)": -3.4, "rev-vdW-DF2": -2.4, "RPBE": -4.5, "ωB97M-V on a cluster": -3.6}, "spread_in_decades": 1.2}]}, {"of": "From the adsorbed complex over the saddle. The molecule can desorb instead, so this doesn't rank gases by how readily they react.", "rates": [{"celsius": 25, "log10_per_second": {"r²SCAN+rVV10": -10.7, "HSE06-D3(BJ)": -12.0, "rev-vdW-DF2": -9.6, "RPBE": null, "ωB97M-V on a cluster": -12.4}, "spread_in_decades": 2.8}, {"celsius": 250, "log10_per_second": {"r²SCAN+rVV10": -0.8, "HSE06-D3(BJ)": -1.5, "rev-vdW-DF2": -0.1, "RPBE": null, "ωB97M-V on a cluster": -1.7}, "spread_in_decades": 1.6}, {"celsius": 600, "log10_per_second": {"r²SCAN+rVV10": 4.5, "HSE06-D3(BJ)": 4.1, "rev-vdW-DF2": 4.9, "RPBE": null, "ωB97M-V on a cluster": 3.9}, "spread_in_decades": 1.0}]}, {"of": "Backwards from the path's end over the saddle.", "rates": [{"celsius": 25, "log10_per_second": {"r²SCAN+rVV10": -32.1, "HSE06-D3(BJ)": -31.0, "rev-vdW-DF2": -28.7, "RPBE": -27.8, "ωB97M-V on a cluster": -35.0}, "spread_in_decades": 6.3}, {"celsius": 250, "log10_per_second": {"r²SCAN+rVV10": -12.7, "HSE06-D3(BJ)": -12.0, "rev-vdW-DF2": -10.7, "RPBE": -10.2, "ωB97M-V on a cluster": -14.3}, "spread_in_decades": 3.6}, {"celsius": 600, "log10_per_second": {"r²SCAN+rVV10": -2.3, "HSE06-D3(BJ)": -1.9, "rev-vdW-DF2": -1.1, "RPBE": -0.8, "ωB97M-V on a cluster": -3.3}, "spread_in_decades": 2.2}]}]}, "notes": ["A separate search over sites and conformers found no product of this equation alone that lies more than 0.05 eV below this path's."], "states": {"about": "All of these are r²SCAN+rVV10's, unless a key names another method. An atom's number is its place in the cell, and a bonded neighbour is any atom within about 1.3 times the sum of the covalent radii, which at a saddle can be a mere contact. Energies count from the surface before the step, with any arriving gas far away. An imaginary wavenumber is from DFT's curvature along a direction that the optimiser's model gave, so its size is roughly a lower limit. Stiff vibrations are the harmonic ones above 1300 cm⁻¹, of the atoms around the reacting bonds alone. A slab's gap and edges are those of the whole thin slab at its k-points, surface states and underside included, so they aren't the material's own. Those points omit Γ, so they can overstate even the slab's gap, and serve only to compare states. Where a molecule has no bound empty level, its LUMO is a state of its box. The dipole is the whole cell's, and is positive where its positive end is on top. Bader's charges are left out where their basins were doubtful, and on a slab with covalent bonds between like atoms, where their signs can mislead. Hirshfeld's are on another scale, and are usually several times smaller. ", "in_order": [{"state": "the surface before the step", "is": "a minimum", "lengths_Å": {"Si49–Si52": 2.42}, "stiff_vibrations_per_cm": [2160], "bonded_neighbours_Å": {"Si49": "F80 1.62, Si48 2.38, Si41 2.38, Si52 2.42", "Si52": "H75 1.49, Si43 2.37, Si44 2.38, Si49 2.42"}, "hirshfeld_charges_e": {"Si49": 0.18, "Si52": 0.07}, "gap_eV": {"r²SCAN+rVV10": 1.61, "HSE06-D3(BJ)": 2.05}, "band_edges_from_the_vacuum_eV": {"r²SCAN+rVV10": {"highest_filled": -5.61, "lowest_empty": -4.0}, "HSE06-D3(BJ)": {"highest_filled": -5.87, "lowest_empty": -3.83}}, "dipole_e_Å": -0.09}, {"state": "the arriving gas", "is": "a molecule of HF", "lengths_Å": {"F81–H82": 0.92}, "stiff_vibrations_per_cm": [4055], "bonded_neighbours_Å": {"F81": "H82 0.92", "H82": "F81 0.92"}, "hirshfeld_charges_e": {"F81": -0.22, "H82": 0.22}, "homo_lumo_gap_eV": {"r²SCAN+rVV10": 9.72, "HSE06-D3(BJ)": 10.73}}, {"state": "the adsorbed complex", "is": "a minimum off the path, the lowest that was found with the gas whole, which may lie at another site", "energy_eV": -0.4, "lengths_Å": {"F81–H82": 0.94, "H82–F80": 1.72, "H82–Si49": 2.81}, "stiff_vibrations_per_cm": [2157, 3732], "bonded_neighbours_Å": {"Si49": "F80 1.65, Si41 2.37, Si48 2.37, Si52 2.42", "F80": "Si49 1.65", "F81": "H82 0.94", "H82": "F81 0.94"}, "hirshfeld_charges_e": {"Si49": 0.18, "F80": -0.17, "F81": -0.2, "H82": 0.15}, "gap_eV": {"r²SCAN+rVV10": 1.6, "HSE06-D3(BJ)": 2.04}, "dipole_e_Å": -0.06}, {"state": "the path's start", "is": "a minimum", "energy_eV": -0.33, "lengths_Å": {"Si49–F81": 3.33, "Si52–H82": 3.37, "F81–H82": 0.93, "Si49–Si52": 2.42}}, {"state": "the saddle", "is": "a saddle", "energy_eV": 1.06, "lengths_Å": {"Si49–F81": 2.02, "Si52–H82": 2.03, "F81–H82": 1.02, "Si49–Si52": 2.95}, "angles_deg": {"H82–F81–Si49": 83, "Si52–Si49–F81": 71, "F81–H82–Si52": 158, "Si49–Si52–H82": 47}, "imaginary_wavenumber_per_cm": 351, "stiff_vibrations_per_cm": [2063, 2326], "bonded_neighbours_Å": {"Si49": "F80 1.63, F81 2.02, Si48 2.36, Si41 2.36", "Si52": "H75 1.51, Si44 2.36, Si43 2.36", "F81": "H82 1.02, Si49 2.02", "H82": "F81 1.02"}, "hirshfeld_charges_e": {"Si49": 0.24, "Si52": 0.01, "F81": -0.1, "H82": 0.1}, "gap_eV": {"r²SCAN+rVV10": 1.64, "HSE06-D3(BJ)": 2.08}, "dipole_e_Å": -0.01}, {"state": "the path's end", "is": "a minimum", "energy_eV": -1.65, "lengths_Å": {"Si49–F81": 1.6, "Si52–H82": 1.48, "F81–H82": 2.43, "Si49–Si52": 4.22}, "stiff_vibrations_per_cm": [2152, 2230], "bonded_neighbours_Å": {"Si49": "F81 1.60, F80 1.61, Si41 2.36, Si48 2.36", "Si52": "H82 1.48, H75 1.49, Si43 2.37, Si44 2.37", "F81": "Si49 1.60", "H82": "Si52 1.48"}, "hirshfeld_charges_e": {"Si49": 0.32, "Si52": 0.12, "F81": -0.18, "H82": -0.07}, "gap_eV": {"r²SCAN+rVV10": 1.67, "HSE06-D3(BJ)": 2.11}, "dipole_e_Å": -0.1}]}, "structures": {"about": "Positions in Å of the reacting groups and the atoms that hold them, with the vacuum along +z. The minima and saddles are r²SCAN+rVV10's. The slab is periodic in its plane, so two bonded atoms may be printed a cell apart.", "the path's start": "Si41 4.25 6.87 13.63; Si43 4.07 1.46 13.65; Si44 6.86 4.24 13.63; Si48 1.46 4.06 13.64; Si49 3.33 5.00 14.76; Si52 5.04 3.29 14.82; H75 5.38 2.98 16.23; F80 2.94 5.37 16.32; F81 2.68 2.95 17.30; H82 2.73 3.87 17.20", "the saddle": "Si41 4.28 6.88 13.62; Si43 4.08 1.47 13.65; Si44 6.85 4.24 13.65; Si48 1.44 4.04 13.62; Si49 2.96 5.35 14.85; Si52 5.05 3.27 14.83; H75 5.57 2.74 16.15; F80 1.94 6.38 15.60; F81 3.42 4.88 16.76; H82 4.07 4.23 16.32", "the path's end": "Si41 4.24 6.91 13.63; Si43 4.11 1.43 13.65; Si44 6.89 4.21 13.65; Si48 1.41 4.08 13.63; Si49 2.69 5.63 14.88; Si52 5.67 2.64 14.95; H75 6.68 1.63 15.38; F80 1.65 6.67 15.52; F81 3.37 4.94 16.16; H82 5.09 3.23 16.18"}, "run_times": ["search for the step's paths with the learned potential PET-MAD and D3(BJ) (82 atoms): 1,336 s on 16 vCPUs (AMD EPYC).", "starts for a second search with the learned potential PET-MAD and D3(BJ) (82 atoms): 248 s on 8 vCPUs (AMD EPYC).", "searches for saddles and their ends with a learned potential, and not DFT (82 atoms): 37 s on one shared H100.", "single points on a second search's paths with the learned potential PET-MAD and D3(BJ) (82 atoms): 28 s on 4 vCPUs (AMD EPYC).", "search for the lowest product with the learned potential PET-MAD and D3(BJ) (82 atoms): 191 s on 16 vCPUs (AMD EPYC).", "first guesses at the step's saddles with the learned potential PET-MAD and D3(BJ) (82 atoms): 270 s on 16 vCPUs (AMD EPYC).", "relaxations with a learned potential, and not DFT (82 atoms): 33 s on one shared H100.", "checks of the proposed structures with the learned potential PET-MAD and D3(BJ) (82 atoms): 22 s on 8 vCPUs (AMD EPYC).", "single points of a molecule or a capped cluster in HSE06-D3(BJ), ωB97M-V, r²SCAN+rVV10, in a triple-zeta basis, in PySCF, 4 runs (23 to 25 atoms): 205 to 446 s each on 16 vCPUs (AMD EPYC).", "single points of a molecule or a capped cluster in HSE06-D3(BJ), ωB97M-V, r²SCAN+rVV10, in a triple-zeta basis, in PySCF (2 atoms): 10 s on 8 vCPUs (AMD EPYC)."]}